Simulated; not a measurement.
{"formula": "CsTl2BS3", "space_group": "P2_1/m", "property": "electric field gradients and quadrupole couplings", "method": {"name": "r²SCAN+rVV10", "program": "dft", "known_error": "In our tests on 74 crystals, 83 quadrupole couplings of various elements lay typically 10% from the measured ones, and within 25% four times in five, though small ones can be far off."}, "notes": ["The gradients are for atoms at rest. Vzz is the tensor's principal value of largest size. A coupling is the size of eQVzz/h, for the isotope's tabulated quadrupole moment Q (Stone, IAEA, INDC(NDS)-0833, 2021). A site's number counts its element's sites in the structure's order.", "Spin–orbit coupling is left out, which can move the gradients at and beside Tl. In our tests it moved some heavy elements' by next to nothing, and Bi's in Bi₂Se₃ by over half.", "We haven't compared a gradient at Tl with measurement, so the known error doesn't cover it.", "The remaining notes are on the crystal's structure and ground state.", "The gap in r²SCAN+rVV10 is typically 20 to 30% too narrow, by our tests.", "With spin–orbit coupling a gap in r²SCAN+rVV10 is usually too narrow, so it needn't be nearer the real one than the gap without."], "caution": "Some of these results are doubtful; see the notes after them.", "structure": {"cell": {"a": 5.681, "b": 9.745, "c": 6.987, "beta": 95.23}, "sites": [["Cs", "2e", 0.2017, 0.25, 0.0453], ["Tl", "4f", 0.2594, 0.5424, 0.6467], ["B", "2e", 0.5966, 0.25, 0.7141], ["S", "2e", 0.3359, 0.25, 0.5389], ["S", "4f", 0.2844, 0.5861, 0.2001]], "relaxed_in": "r²SCAN+rVV10", "starting_structure": "a calculated one, made by putting other elements into a structure from the Materials Project or the Crystallography Open Database and relaxing it with the learned potential PET-OMat"}, "values": {"sites": {"Cs": {"Vzz_1e21_V_per_m2": 4.54, "asymmetry": 0.77, "isotope": "133Cs", "quadrupole_coupling_size_MHz": 0.376, "highest_NQR_line_MHz": 0.076}, "Tl": {"Vzz_1e21_V_per_m2": -13.8, "asymmetry": 0.82}, "B": {"Vzz_1e21_V_per_m2": 2.33, "asymmetry": 0.11, "Vzz_axis": "at 89° to its shortest bond (to S)", "isotope": "11B", "quadrupole_coupling_size_MHz": 2.29, "highest_NQR_line_MHz": 1.15}, "S1": {"Vzz_1e21_V_per_m2": 5.21, "asymmetry": 0.41, "isotope": "33S", "quadrupole_coupling_size_MHz": 8.74, "highest_NQR_line_MHz": 4.49}, "S2": {"Vzz_1e21_V_per_m2": -6.3, "asymmetry": 0.95, "isotope": "33S", "quadrupole_coupling_size_MHz": 10.6, "highest_NQR_line_MHz": 6.03}}}, "ground_state": {"method": "r²SCAN+rVV10", "program": "dft", "energy_above_hull_meV_per_atom": 0, "magnetic_order": "none"}, "notes_on_the_results": {"notes": ["By Löwdin's projections, B's p orbital along the axis of Vzz holds 0.63 electrons, and the two across it 0.84 each on average. These counts move charge from anions to cations, so they compare only between sites with like neighbours, and to about 0.03 electron. In our tests such counts followed large changes of a gradient, but not always those of about 10%.", "Where the asymmetry is near 1, Vzz's sign and axis say little."]}, "run_times": {"this_property": ["r²SCAN+rVV10 single point with electric field gradients (14 atoms, 120 k-points): 20 s on 16 vCPUs (Intel Xeon).", "r²SCAN+rVV10 single point (14 atoms, 120 k-points): 14 s on 16 vCPUs (Intel Xeon).", "Together these used 9.1 vCPU-minutes."]}}